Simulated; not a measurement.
{"formula": "RbBaPO4", "space_group": "Pnma", "property": "phonon spectrum", "method": {"name": "harmonic phonons by finite displacements in r²SCAN", "program": "The DFT code for the forces and phonopy 4.13 for the interpolation, with our own scripts for the force constants and sums", "known_error": "In our tests of r²SCAN on insulators without moments, the highest optical frequency at Γ, without any longitudinal shift, was typically 1.3% from the measured one (91 crystals) and the entropy at 298 K 1.2% (62), with nine in ten within about 6 and 4%, but one soft polar mode was 30% too low."}, "notes": ["The force constants are from frozen waves at 8 distinct wavevectors, on a superlattice that is at least 11 Å across.", "The LO–TO splitting is from Born charges and ε∞ found by perturbation theory with r²SCAN.", "The optical frequencies at Γ are without the shift of the longitudinal modes.", "The sums over the modes are given whether or not the crystal survives to each temperature, and leave out anharmonicity and thermal expansion.", "An instability between the calculated wavevectors could be missed, as could a weak one to a uniform strain.", "The Debye temperature is that of a Debye spectrum with the same mean frequency, and can lie far from the usual one, which rests on the sound waves.", "The dispersion's lines are in the reciprocal axes of the conventional cell, and run from Γ up to the wave that doubles the primitive cell. A point with * is interpolated, which is least sure for the lowest branches, and can make a real mode imaginary. At ζ = 0 the longitudinal modes have their shift for that direction.", "Wavevectors q are in the reciprocal axes of the conventional cell.", "The remaining notes are on the crystal's structure and ground state.", "The gap in r²SCAN is typically 20 to 30% too narrow, by our tests."], "values": {"has_imaginary_modes": false, "highest_frequency_cm-1": 1080, "optical_frequencies_at_gamma_cm-1": [56, 59, 66, 66, 70, 79, 83, 84, 88, 91, 92, 93, 93, 94, 94, 98, 103, 105, 111, 118, 119, 133, 136, 146, 149, 150, 153, 154, 157, 159, 163, 163, 164, 167, 173, 173, 175, 175, 179, 179, 181, 191, 197, 198, 209, 401, 402, 403, 409, 410, 411, 415, 427, 549, 552, 553, 553, 554, 556, 558, 560, 560, 562, 565, 576, 920, 920, 920, 921, 988, 993, 1000, 1000, 1001, 1002, 1003, 1003, 1016, 1018, 1043, 1064], "highest_longitudinal_frequency_at_gamma_cm-1": 1080, "frequencies_at_zone_boundary_cm-1": {"q = (0, 0, 1/2)": [38, 38, 38, 38, 65, 65, 71, 71, 83, 83, 86, 86, 90, 90, 92, 92, 94, 94, 97, 97, 107, 107, 114, 114, 135, 135, 148, 148, 156, 156, 159, 159, 160, 160, 169, 169, 172, 172, 174, 174, 180, 180, 182, 182, 188, 188, 232, 232, 401, 401, 407, 407, 410, 410, 422, 422, 553, 553, 553, 553, 556, 556, 559, 559, 560, 560, 574, 574, 920, 920, 920, 920, 992, 992, 1001, 1001, 1003, 1003, 1008, 1008, 1031, 1031, 1069, 1069], "q = (1/2, 0, 0)": [48, 48, 49, 49, 67, 67, 73, 73, 81, 81, 82, 82, 88, 88, 93, 93, 95, 95, 103, 103, 109, 109, 117, 117, 130, 130, 145, 145, 148, 148, 155, 155, 161, 161, 170, 170, 170, 170, 176, 176, 179, 179, 191, 191, 194, 194, 223, 223, 405, 405, 406, 406, 407, 407, 423, 423, 551, 551, 552, 552, 554, 554, 558, 558, 568, 568, 572, 572, 920, 920, 921, 921, 990, 990, 1002, 1002, 1002, 1002, 1010, 1010, 1041, 1041, 1052, 1052], "q = (1/2, 0, 1/2)": [56, 56, 59, 59, 61, 61, 62, 62, 81, 81, 86, 86, 89, 89, 96, 96, 97, 97, 107, 107, 109, 109, 117, 117, 117, 117, 146, 146, 147, 147, 152, 152, 162, 162, 170, 170, 170, 170, 181, 181, 184, 184, 186, 186, 204, 204, 209, 209, 405, 405, 406, 406, 409, 409, 423, 423, 551, 551, 553, 553, 554, 554, 558, 558, 567, 567, 572, 572, 920, 920, 921, 921, 995, 995, 1002, 1002, 1002, 1002, 1006, 1006, 1046, 1046, 1049, 1049], "q = (0, 1/2, 1/2)": [59, 59, 70, 70, 72, 72, 76, 76, 76, 76, 87, 87, 88, 88, 92, 92, 96, 96, 106, 106, 118, 118, 125, 125, 140, 140, 140, 140, 147, 147, 148, 148, 167, 167, 171, 171, 177, 177, 180, 180, 190, 190, 190, 190, 194, 194, 208, 208, 402, 402, 405, 405, 421, 421, 421, 421, 547, 547, 554, 554, 560, 560, 561, 561, 568, 568, 570, 570, 919, 919, 920, 920, 988, 988, 992, 992, 1006, 1006, 1016, 1016, 1021, 1021, 1076, 1076], "q = (0, 1/2, 0)": [62, 62, 63, 63, 73, 73, 78, 78, 81, 81, 84, 84, 88, 88, 90, 90, 104, 104, 112, 112, 115, 115, 122, 122, 133, 133, 145, 145, 149, 149, 153, 153, 156, 156, 176, 176, 180, 180, 180, 180, 189, 189, 189, 189, 194, 194, 206, 206, 402, 402, 406, 406, 417, 417, 424, 424, 549, 549, 554, 554, 558, 558, 562, 562, 567, 567, 571, 571, 919, 919, 920, 920, 991, 991, 992, 992, 1005, 1005, 1016, 1016, 1021, 1021, 1075, 1075], "q = (1/2, 1/2, 0)": [62, 62, 62, 62, 79, 79, 79, 79, 87, 87, 87, 87, 94, 94, 94, 94, 102, 102, 102, 102, 124, 124, 124, 124, 142, 142, 142, 142, 149, 149, 149, 149, 164, 164, 164, 164, 180, 180, 180, 180, 189, 189, 189, 189, 199, 199, 199, 199, 406, 406, 406, 406, 420, 420, 420, 420, 550, 550, 550, 550, 556, 556, 556, 556, 571, 571, 571, 571, 920, 920, 920, 920, 990, 990, 990, 990, 1014, 1014, 1014, 1014, 1046, 1046, 1046, 1046], "q = (1/2, 1/2, 1/2)": [65, 65, 65, 65, 76, 76, 76, 76, 86, 86, 86, 86, 92, 92, 92, 92, 105, 105, 105, 105, 120, 120, 120, 120, 140, 140, 140, 140, 147, 147, 147, 147, 163, 163, 163, 163, 181, 181, 181, 181, 188, 188, 188, 188, 201, 201, 201, 201, 406, 406, 406, 406, 420, 420, 420, 420, 551, 551, 551, 551, 556, 556, 556, 556, 570, 570, 570, 570, 919, 919, 919, 919, 990, 990, 990, 990, 1011, 1011, 1011, 1011, 1049, 1049, 1049, 1049]}, "dispersion_cm-1": {"(ζ, 0, 0)": {"ζ = 0": [0, 0, 0, 56, 59, 66, 67, 70, 79, 83, 84, 88, 91, 92, 93, 94, 94, 94, 98, 103, 105, 111, 118, 119, 133, 136, 146, 149, 150, 153, 157, 159, 163, 163, 164, 167, 173, 173, 175, 175, 179, 179, 181, 191, 197, 198, 203, 242, 401, 402, 403, 409, 410, 411, 415, 427, 549, 552, 553, 554, 556, 558, 560, 560, 562, 565, 575, 576, 920, 920, 920, 921, 988, 993, 1000, 1001, 1003, 1003, 1003, 1016, 1018, 1043, 1058, 1066], "ζ = 1/4*": [26, 27, 47, 56, 62, 66, 67, 70, 74, 79, 79, 88, 88, 90, 91, 94, 96, 97, 101, 103, 114, 115, 115, 118, 127, 135, 146, 148, 148, 150, 151, 160, 163, 164, 165, 169, 169, 174, 174, 175, 178, 181, 184, 191, 196, 199, 206, 237, 402, 403, 404, 407, 409, 412, 415, 427, 549, 552, 553, 553, 554, 557, 557, 559, 564, 567, 574, 574, 920, 920, 921, 921, 988, 993, 1001, 1001, 1002, 1003, 1003, 1016, 1026, 1046, 1054, 1061], "ζ = 1/2": [48, 48, 49, 49, 67, 67, 73, 73, 81, 81, 82, 82, 88, 88, 93, 93, 95, 95, 103, 103, 109, 109, 117, 117, 130, 130, 145, 145, 148, 148, 155, 155, 161, 161, 170, 170, 170, 170, 176, 176, 179, 179, 191, 191, 194, 194, 223, 223, 405, 405, 406, 406, 407, 407, 423, 423, 551, 551, 552, 552, 554, 554, 558, 558, 568, 568, 572, 572, 920, 920, 921, 921, 990, 990, 1002, 1002, 1002, 1002, 1010, 1010, 1041, 1041, 1052, 1052]}, "(0, ζ, 0)": {"ζ = 0": [0, 0, 0, 56, 59, 66, 67, 70, 79, 83, 84, 88, 91, 92, 93, 94, 94, 98, 103, 105, 109, 111, 119, 131, 133, 136, 146, 149, 150, 153, 154, 157, 159, 163, 163, 167, 169, 173, 173, 175, 175, 179, 181, 191, 197, 198, 209, 242, 401, 402, 403, 409, 410, 411, 415, 427, 549, 552, 553, 553, 556, 558, 560, 560, 562, 565, 568, 576, 920, 920, 920, 921, 988, 993, 999, 1001, 1003, 1003, 1003, 1016, 1018, 1043, 1064, 1080], "ζ = 1/4*": [36, 37, 59, 66, 66, 69, 73, 73, 79, 81, 83, 86, 88, 91, 92, 94, 95, 104, 104, 108, 110, 117, 120, 131, 136, 139, 141, 149, 149, 150, 150, 156, 158, 164, 169, 174, 174, 175, 176, 179, 179, 181, 186, 190, 191, 198, 200, 231, 400, 405, 406, 409, 410, 415, 415, 427, 548, 550, 552, 553, 556, 557, 562, 565, 566, 566, 567, 571, 919, 919, 920, 920, 987, 992, 997, 998, 1004, 1007, 1012, 1013, 1019, 1033, 1064, 1080], "ζ = 1/2": [62, 62, 63, 63, 73, 73, 78, 78, 81, 81, 84, 84, 88, 88, 90, 90, 104, 104, 112, 112, 115, 115, 122, 122, 133, 133, 145, 145, 149, 149, 153, 153, 156, 156, 176, 176, 180, 180, 180, 180, 189, 189, 189, 189, 194, 194, 206, 206, 402, 402, 406, 406, 417, 417, 424, 424, 549, 549, 554, 554, 558, 558, 562, 562, 567, 567, 571, 571, 919, 919, 920, 920, 991, 991, 992, 992, 1005, 1005, 1016, 1016, 1021, 1021, 1075, 1075]}, "(0, 0, ζ)": {"ζ = 0": [0, 0, 0, 56, 59, 66, 67, 70, 79, 83, 84, 88, 91, 92, 93, 93, 94, 94, 98, 103, 105, 111, 118, 119, 133, 137, 146, 150, 153, 154, 157, 159, 163, 163, 164, 167, 172, 173, 173, 175, 175, 179, 179, 191, 197, 198, 209, 246, 401, 402, 403, 409, 410, 411, 415, 427, 552, 553, 553, 554, 555, 556, 558, 560, 562, 565, 568, 576, 920, 920, 921, 921, 988, 999, 1000, 1001, 1003, 1003, 1003, 1014, 1018, 1043, 1064, 1071], "ζ = 1/4*": [20, 20, 36, 51, 55, 65, 65, 75, 81, 83, 86, 88, 90, 92, 92, 93, 94, 94, 96, 100, 104, 112, 115, 117, 134, 136, 146, 151, 153, 154, 158, 159, 160, 164, 168, 169, 170, 171, 174, 174, 176, 178, 182, 189, 191, 195, 218, 242, 401, 402, 404, 409, 410, 410, 417, 426, 552, 553, 553, 554, 556, 556, 558, 559, 562, 562, 572, 575, 920, 920, 921, 921, 989, 996, 1000, 1001, 1003, 1003, 1005, 1011, 1023, 1039, 1066, 1071], "ζ = 1/2": [38, 38, 38, 38, 65, 65, 71, 71, 83, 83, 86, 86, 90, 90, 92, 92, 94, 94, 97, 97, 107, 107, 114, 114, 135, 135, 148, 148, 156, 156, 159, 159, 160, 160, 169, 169, 172, 172, 174, 174, 180, 180, 182, 182, 188, 188, 232, 232, 401, 401, 407, 407, 410, 410, 422, 422, 553, 553, 553, 553, 556, 556, 559, 559, 560, 560, 574, 574, 920, 920, 920, 920, 992, 992, 1001, 1001, 1003, 1003, 1008, 1008, 1031, 1031, 1069, 1069]}}, "density_of_states": {"bin_width_cm-1": 100, "percent_of_modes": [21, 34, 2, 0, 10, 14, 0, 0, 0, 9, 10]}, "mean_frequency_cm-1": 382, "mean_frequency_by_element_cm-1": {"Rb": 98, "Ba": 100, "P": 631, "O": 461}, "debye_temperature_of_the_mean_frequency_K": 732, "widest_gap_cm-1": 343, "branch_groups": [{"branches": 48, "range_cm-1": [0, 246], "kinetic_energy_percent": {"O": 42, "Rb": 25, "Ba": 25}}, {"branches": 8, "range_cm-1": [400, 427], "kinetic_energy_percent": {"O": 100}}, {"branches": 12, "range_cm-1": [546, 576], "kinetic_energy_percent": {"O": 77, "P": 22}}, {"branches": 4, "range_cm-1": [919, 921], "kinetic_energy_percent": {"O": 99}}, {"branches": 12, "range_cm-1": [987, 1080], "kinetic_energy_percent": {"O": 55, "P": 45}}], "zero_point_energy_meV_per_atom": 71.0, "vibrational_free_energy_meV_per_atom": {"50 K": 71, "100 K": 67, "200 K": 53, "298 K": 32, "600 K": -70, "1000 K": -259}, "vibrational_entropy_J_per_K_mol_atoms": {"50 K": 2.9, "100 K": 8.7, "200 K": 17.9, "298 K": 24.7, "600 K": 39.1, "1000 K": 51.0}, "isochoric_heat_capacity_J_per_K_mol_atoms": {"50 K": 5.7, "100 K": 11.0, "200 K": 15.6, "298 K": 18.4, "600 K": 22.4, "1000 K": 23.9}, "isochoric_specific_heat_at_298_K_J_per_g_K": 0.406, "mean_on_site_force_constant_N_per_m": {"Rb": 53, "Ba": 98, "P": 988, "O": 295}, "rms_displacement_along_one_axis_at_298_K_Å": {"Rb": 0.11, "Ba": 0.094, "P": 0.082, "O": 0.112}, "rms_displacement_along_one_axis_at_0_K_Å": {"Rb": 0.047, "Ba": 0.038, "P": 0.043, "O": 0.064}, "rms_displacement_by_axis_at_298_K_Å": {"Rb": {"a": 0.121, "b": 0.101, "c": 0.109}, "Ba": {"a": 0.084, "b": 0.104, "c": 0.092}, "P": {"a": 0.085, "b": 0.081, "c": 0.081}, "O": {"a": 0.113, "b": 0.114, "c": 0.108}}}, "structure": {"cell": {"a": 7.832, "b": 5.734, "c": 10.082}, "sites": [["Rb", "4c", 0.1562, 0.25, 0.0872], ["Ba", "4c", 0.4946, 0.25, 0.8067], ["P", "4c", 0.2319, 0.25, 0.4158], ["O", "4c", 0.0342, 0.25, 0.4168], ["O", "4c", 0.2994, 0.25, 0.5606], ["O", "8d", 0.2042, 0.5285, 0.8436]], "relaxed_in": "r²SCAN", "starting_structure": "a calculated one from the Materials Project"}, "ground_state": {"method": "r²SCAN", "program": "dft", "energy_above_hull_meV_per_atom": 0, "magnetic_order": "none"}, "notes_on_the_results": {"notes": ["The zone's boundary is listed only where a wave doubles the cell. The softest mode there has 42% of its kinetic energy on Ba, 31% on Rb and 18% on O, and moves the atoms mostly along a."]}, "run_times": {"this_property": ["r²SCAN single point (28 atoms, 32 k-points): 26 s on 4 vCPUs (AMD EPYC).", "r²SCAN single point, 109 runs: from 10 s (28 atoms, 32 k-points) to 42 s (56 atoms, 16 k-points) on 16 vCPUs, summing to 36 min.", "r²SCAN DFPT permittivity and Born charges with their ground state (28 atoms, 24 k-points, further k-points of its own for the field's response): 24 s on 16 vCPUs (AMD EPYC).", "phonopy, phonon spectrum and thermal properties from given force constants (28 atoms): 5 s on 4 vCPUs (AMD EPYC).", "phonopy, phonon density of states from given force constants (28 atoms): 3 s on 4 vCPUs (AMD EPYC).", "phonopy, phonon dispersion from given force constants (28 atoms): 2 s on 4 vCPUs (AMD EPYC).", "Together these used 9.8 vCPU-hours."]}}